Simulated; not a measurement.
{"formula": "MoCrB", "space_group": "Pmma", "property": "plasma frequency and Fermi velocity", "method": {"name": "r²SCAN", "program": "The DFT code and BoltzTraP2 26.3.1", "known_error": "In our tests on 28 metals, its plasma frequencies missed the measured ones by 13% in the median and were mostly too high, most of all in the magnets Fe and FeSn, at 1.7 and 2.6 times the measured."}, "notes": ["BoltzTraP2 interpolated the bands from 1240 irreducible k-points. The sums over the Fermi surface are at 300 K, without spin–orbit coupling. The plasma frequency is Drude's, unscreened. All electrons are taken to have one mean free path λ, which isn't calculated. Correlations that make electrons heavier are left out.", "These are the figures of the magnetic order that is given, and can change much with that order.", "The remaining notes are on the crystal's structure and ground state.", "r²SCAN puts the magnetic metals Cr, Fe and Co too low in energy beside many of their compounds, so one that has been made can seem unstable, most of all where that element is among its competing phases.", "r²SCAN can give a metal moments that are too large, or that the real one lacks, and can choose the wrong order."], "structure": {"cell": {"a": 10.363, "b": 3.057, "c": 6.08}, "sites": [["Mo", "2e", 0.25, 0, 0.149], ["Mo", "4i", 0.0481, 0, 0.7685], ["Cr", "2f", 0.25, 0.5, 0.8013], ["Cr", "4j", 0.1223, 0.5, 0.4295], ["B", "2e", 0.25, 0, 0.5545], ["B", "4j", 0.0877, 0.5, 0.0535]], "relaxed_in": "r²SCAN", "starting_structure": "a calculated one from the Alexandria database"}, "values": {"plasma_frequency_eV": 2.7, "rms_fermi_velocity_1e5_m_per_s": 2.61, "resistivity_times_mean_free_path_1e-16_ohm_m2": 20.1, "lowest_plasma_frequency_eV": 2.31, "highest_plasma_frequency_eV": 3.15, "resistivity_times_mean_free_path_along_best_axis_1e-16_ohm_m2": 16.5, "resistivity_times_mean_free_path_along_worst_axis_1e-16_ohm_m2": 23.8, "spin_polarisation_of_current_percent": 6}, "ground_state": {"method": "r²SCAN", "program": "dft", "energy_above_hull_meV_per_atom": 59, "magnetic_order": "ferromagnetic"}, "notes_on_the_results": {"notes": ["The plasma frequency is 3.15 eV along b, 2.59 along c and 2.31 along a, with a root mean square of 2.70.", "The resistivity times λ is 16.5 × 10⁻¹⁶ Ω m² along b, 21.3 along c and 23.8 along a, with a harmonic mean of 20.1.", "The mean plasma frequency is 1.97 eV for the majority spin and 1.85 eV for the minority spin, which add in squares. In these sums the two spins have 0.13 and 0.31 states per eV and atom, with root-mean-square velocities of 3.53 and 2.13 × 10⁵ m/s. With one relaxation time, the current's spin polarisation is 6%, in favour of the majority spin.", "The remaining notes are on the crystal's structure and ground state.", "Another structure of this formula, one from OQMD in space group Pnma, lies 23 meV per atom below the crystal."]}, "run_times": {"this_property": ["r²SCAN single point with band energies, 10 runs (18 atoms, 448 k-points, spin-polarised): from 37 s to 91 s (both of those: bands at 320 k-points) on 16 vCPUs, summing to 9.2 min.", "BoltzTraP2, band interpolation and Boltzmann transport, 4 runs (18 atoms, 22 bands): from 6 s (84 irreducible k-points) to 13 s (1,240 irreducible k-points) on 4 vCPUs (AMD EPYC), summing to 32 s.", "Together these used 2.5 vCPU-hours."]}}